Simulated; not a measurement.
{"formula": "LaCu4Au", "space_group": "F-43m", "property": "electric field gradients and quadrupole couplings", "method": {"name": "r²SCAN", "program": "dft", "known_error": "In our tests on 74 crystals, 83 quadrupole couplings of various elements lay typically 10% from the measured ones, and within 25% four times in five, though small ones can be far off."}, "notes": ["The gradients are for atoms at rest. Vzz is the tensor's principal value of largest size. A coupling is the size of eQVzz/h, for the isotope's tabulated quadrupole moment Q (Stone, IAEA, INDC(NDS)-0833, 2021).", "Spin–orbit coupling is left out, which can move the gradients at and beside Au. In our tests it moved some heavy elements' by next to nothing, and Bi's in Bi₂Se₃ by over half."], "structure": {"cell": {"a": 7.24}, "sites": [["La", "4a", 0, 0, 0], ["Cu", "16e", 0.623, 0.623, 0.623], ["Au", "4c", 0.25, 0.25, 0.25]], "relaxed_in": "r²SCAN", "starting_structure": "a calculated one from the Alexandria database"}, "values": {"sites": {"La": {"Vzz_1e21_V_per_m2": 0.0}, "Cu": {"Vzz_1e21_V_per_m2": -4.25, "asymmetry": 0.0, "Vzz_axis": "along ⟨111⟩", "isotope": "63Cu", "quadrupole_coupling_size_MHz": 22.6, "highest_NQR_line_MHz": 11.3}, "Au": {"Vzz_1e21_V_per_m2": 0.0}}}, "ground_state": {"method": "r²SCAN", "program": "dft", "energy_above_hull_meV_per_atom": 46, "magnetic_order": "none"}, "notes_on_the_results": {"notes": ["Among the atoms of Cu, Vzz lies along 4 different directions.", "By Löwdin's projections, Cu's d orbitals hold 9.75 electrons, and dxy + dx²−y² − (dxz + dyz)/2 − dz² is 0.00, with z along the axis of Vzz. These counts move charge from anions to cations, so they compare only between sites with like neighbours, and to about 0.03 electron. A positive imbalance makes Vzz more positive, but uneven p orbitals, which aren't counted, often outweigh it."]}, "run_times": {"this_property": ["r²SCAN single point with electric field gradients, 2 runs (6 atoms): 23 s (2,000 k-points) and 38 s (16×16×16 k-mesh) on 4 vCPUs (AMD EPYC).", "r²SCAN single point (6 atoms, 1,024 k-points): 14 s on 4 vCPUs (AMD EPYC).", "Together these used 5.0 vCPU-minutes."]}}